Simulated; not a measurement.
{"formula": "CeCu2In", "space_group": "Fm-3m", "property": "Raman spectrum", "method": {"name": "harmonic modes at Γ, from force constants by displacements in r²SCAN", "program": "The DFT code, with our own scripts for the modes and their symmetries", "known_error": "In our tests on 8 metals, half of 23 measured Raman lines were met within 2.1%, but three were 13 to 15% off."}, "notes": ["The lines' areas aren't calculated.", "Scattering by magnons is left out.", "The k-points can move a metal's low modes far: in our tests a denser mesh raised one by half in one metal, and made a large imaginary one real in another.", "The remaining notes are on the crystal's structure and ground state.", "r²SCAN leaves the 4f electron of trivalent Ce at the Fermi level, which can make an insulator a metal. A partly filled 4f shell has several states in r²SCAN, and a calculation can end in one that is up to 0.1 eV per atom above the lowest.", "r²SCAN can give a metal moments that are too large, or that the real one lacks, and can choose the wrong order."], "caution": "Some of these results are doubtful; see the notes after them.", "values": {"lines_allowed_by_symmetry": 1, "strongest_line_cm-1": 94, "strongest_line_percent_of_area": null, "strongest_line_efficiency_1e-9_per_cm_per_sr": null, "total_efficiency_1e-9_per_cm_per_sr": null, "lines": [{"frequency_cm-1": 94, "symmetry": "T2g", "kinetic_energy_and_motion": "Cu 100%"}], "optical_modes_by_where_symmetry_allows_them": {"Raman": "T2g", "infrared": "2T1u"}}, "structure": {"cell": {"a": 6.743}, "sites": [["Ce", "4a", 0, 0, 0], ["Cu", "8c", 0.25, 0.25, 0.25], ["In", "4b", 0.5, 0.5, 0.5]], "relaxed_in": "r²SCAN", "starting_structure": "a measured one from the Crystallography Open Database"}, "ground_state": {"method": "r²SCAN", "program": "dft", "energy_above_hull_meV_per_atom": 32, "magnetic_order": "ferromagnetic", "kind_of_order_is_decided_in_this_method": false}, "notes_on_the_results": {"notes": ["In r²SCAN the crystal has no gap, so any laser would be in resonance.", "A separate calculation of its harmonic spectrum, by frozen waves, found no imaginary mode at its own wavevectors.", "The remaining notes are on the crystal's structure and ground state.", "The magnetic order is undecided, since the lowest states are too close to rank with confidence."]}, "run_times": {"this_property": ["r²SCAN finite-difference Γ-point phonons with their ground state (4 atoms, 14×14×14 k-mesh, spin-polarised): 2.4 min on 16 vCPUs (AMD EPYC)."]}}